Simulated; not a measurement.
{"formula": "Ca3PtIn5", "space_group": "P-62m", "property": "plasma frequency and Fermi velocity", "method": {"name": "r²SCAN", "program": "The DFT code and BoltzTraP2 26.3.1", "known_error": "In our tests on 28 metals, its plasma frequencies missed the measured ones by 13% in the median and were mostly too high, most of all in the magnets Fe and FeSn, at 1.7 and 2.6 times the measured."}, "notes": ["BoltzTraP2 interpolated the bands from 108 irreducible k-points. The sums over the Fermi surface are at 300 K, without spin–orbit coupling. The plasma frequency is Drude's, unscreened. All electrons are taken to have one mean free path λ, which isn't calculated. Correlations that make electrons heavier are left out."], "structure": {"cell": {"a": 7.974, "c": 4.111}, "sites": [["Ca", "3f", 0.3883, 0, 0], ["Pt", "1a", 0, 0, 0], ["In", "2d", "1/3", "2/3", 0.5], ["In", "3g", 0.7573, 0, 0.5]], "relaxed_in": "r²SCAN", "starting_structure": "a calculated one from the Alexandria database"}, "values": {"plasma_frequency_eV": 3.9, "rms_fermi_velocity_1e5_m_per_s": 6.35, "resistivity_times_mean_free_path_1e-16_ohm_m2": 21.6, "lowest_plasma_frequency_eV": 2.86, "highest_plasma_frequency_eV": 5.42, "resistivity_times_mean_free_path_along_best_axis_1e-16_ohm_m2": 11.6, "resistivity_times_mean_free_path_along_worst_axis_1e-16_ohm_m2": 37.8}, "ground_state": {"method": "r²SCAN", "program": "dft", "energy_above_hull_meV_per_atom": 44, "magnetic_order": "none"}, "notes_on_the_results": {"notes": ["The plasma frequency is 2.86 eV in the ab plane and 5.42 along c, with a root mean square of 3.90. On their own k-mesh, these sums have 0.36 states per eV and atom at the Fermi level.", "The resistivity times λ is 37.8 × 10⁻¹⁶ Ω m² in the ab plane and 11.6 along c, with a harmonic mean of 21.6."]}, "run_times": {"this_property": ["r²SCAN single point with band energies (9 atoms, 250 k-points, bands at 42 k-points): 26 s on 4 vCPUs (AMD EPYC).", "r²SCAN single point with band energies, 2 runs (9 atoms, 250 k-points): 13 s (bands at 108 k-points) and 22 s (bands at 320 k-points) on 16 vCPUs (AMD EPYC).", "BoltzTraP2, band interpolation and Boltzmann transport, 2 runs (9 atoms, 5 bands): 6 s (108 irreducible k-points) and 7 s (42 irreducible k-points) on 4 vCPUs (AMD EPYC).", "Together these used 12 vCPU-minutes."]}}